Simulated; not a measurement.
{"formula": "CaAlC", "space_group": "R-3m", "property": "Bader charges", "method": {"name": "r²SCAN+rVV10, with Bader's analysis of the density", "program": "our DFT code", "known_error": "In our tests on over 100 crystals, our DFT code's and VASP's mean charges of an element differed by 0.01 e in the median, and by about 0.3 e at most, in perchlorates, where our DFT code's match a calculation with all the electrons."}, "notes": ["A Bader charge is not an oxidation state: in a salt it's usually smaller, and in an alloy it also counts how the atoms share the space.", "Our own script averages the atoms' charges, and gives any maximum of the density on a bond between two like atoms of a non-metal or metalloid to those atoms.", "Electrons between the atoms, as in an electride, count as an atom's unless the density has a maximum there."], "values": {"mean_charges_e": {"Ca": 1.19, "Al": 2.28, "C": -3.03}, "mean_basin_volumes_Å3": {"Ca": 16.6, "Al": 4.9, "C": 22.2}, "electrons_outside_the_atoms_per_formula_unit": 0.44}, "structure": {"cell": {"a": 3.503, "c": 28.339}, "sites": [["Ca", "6c", 0, 0, 0.1088], ["Al", "6c", 0, 0, 0.3628], ["C", "6c", 0, 0, 0.2873]], "relaxed_in": "r²SCAN+rVV10", "starting_structure": "a calculated one from the Alexandria database"}, "ground_state": {"method": "r²SCAN+rVV10", "program": "our DFT code", "energy_above_hull_meV_per_atom": 94, "magnetic_order": "none"}, "notes_on_the_results": {"notes": ["The density has maxima away from the nuclei, whose 0.44 electrons per formula unit belong to no atom.", "The basins leave out 13% of the cell, where the density is under 0.001 electrons per bohr³ or belongs to no atom."]}, "run_times": {"this_property": ["Our DFT code, r²SCAN+rVV10 single point with Bader charges (6 atoms, 1,024 k-points): 23 s on 4 vCPUs (Intel Xeon)."]}}